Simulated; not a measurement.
{"formula": "Rb2VO(P2O7)", "space_group": "P2_12_12_1", "property": "magnetic ordering temperature, exchange couplings and magnons", "method": {"name": "r²SCAN+U (U = 1 eV on V) fit to collinear orders' energies, with a classical Monte Carlo", "program": "The DFT code and UppASD 6.0.2", "known_error": "On oxides and fluorides with a U it was mostly too low, and came within a quarter of the measured ordering temperature for 7 of 9 in our first test but only 1 of 11 in a second, where it gave 0.1 to 2 times the measured one, and it was far too high for a ferromagnetic iodide."}, "notes": ["These values belong to the calculated collinear order, which may well not be the real one, and another order would have others.", "The couplings are from the energies of collinear orders, with the relaxed crystal held. 15 runs were made, in cells of up to 104 atoms. The k-meshes have 6 to 12 points.", "The Curie–Weiss temperature is much rougher than an ordering temperature, and can have the wrong sign where couplings compete.", "A coupling's neighbours are the number of such pairs that an atom of its first site has, on average.", "With the same couplings, quantum spins S would have mean-field and Curie–Weiss temperatures (S + 1)/S times as large as these classical ones.", "With a U the couplings and magnons may still be too strong. Classical spins order too low, which can hide that in the temperature.", "The remaining notes are on the crystal's structure and ground state.", "r²SCAN+U can choose the wrong magnetic order, or give one to a crystal that really has none.", "A U can give moments to a compound with one d electron that really has none, as it does the metal SrVO₃, and VO₂, whose ions really pair."], "caution": "Some of these results are doubtful; see the notes after them.", "values": {"curie_temperature_K": 0.3, "mean_field_temperature_K": 0.95, "curie_weiss_temperature_K": 0.95, "model_keeps_the_order": true, "magnon_bandwidth_meV": 0.96, "spin_wave_stiffness_meV_Å2": 0.67, "exchange_stiffness_pJ_per_m": 0.0, "mean_spins_with_what_they_induce_μB": {"V": 1.0}, "chief_couplings": [{"pair": "V–V", "distance_Å": 5.94, "neighbours": 2, "J_meV": 0.01}, {"pair": "V–V", "distance_Å": 5.99, "neighbours": 2, "J_meV": 0.11}, {"pair": "V–V", "distance_Å": 6.11, "neighbours": 2, "J_meV": 0.0}, {"pair": "V–V", "distance_Å": 7.08, "neighbours": 2, "J_meV": 0.0}, {"pair": "V–V", "distance_Å": 7.84, "neighbours": 2, "J_meV": 0.0}, {"pair": "V–V", "distance_Å": 8.02, "neighbours": 2, "J_meV": 0.0}]}, "structure": {"cell": {"a": 7.078, "b": 9.113, "c": 12.975}, "sites": [["Rb", "4a", 0.2269, 0.1702, 0.4079], ["Rb", "4a", 0.2285, 0.6085, 0.5912], ["V", "4a", 0.2471, 0.2414, 0.8081], ["P", "4a", 0.0056, 0.0282, 0.6521], ["P", "4a", 0.088, 0.0118, 0.1627], ["O", "4a", 0.0104, 0.6591, 0.3197], ["O", "4a", 0.0289, 0.9248, 0.0712], ["O", "4a", 0.055, 0.5609, 0.9553], ["O", "4a", 0.0542, 0.1694, 0.7123], ["O", "4a", 0.0908, 0.9254, 0.2647], ["O", "4a", 0.1335, 0.4379, 0.7834], ["O", "4a", 0.1765, 0.195, 0.9204], ["O", "4a", 0.1954, 0.9299, 0.6494]], "relaxed_in": "r²SCAN+U (U = 1 eV on V)", "starting_structure": "a measured one from the Crystallography Open Database"}, "ground_state": {"method": "r²SCAN+U", "program": "dft", "energy_above_hull_meV_per_atom": 0, "magnetic_order": "ferromagnetic", "kind_of_order_is_decided_in_this_method": false}, "notes_on_the_results": {"notes": ["They are fitted to E = −Σ J e·e over pairs of unit vectors, so a positive J favours parallel spins. There are 7 couplings, out to 8.7 Å, which take in those of longer bonds. Of the couplings, 1 is too small to tell from none, and taken as none. The fit misses the energies by 0.00 meV per spin, where those energies span 0.24 meV per spin.", "All of one atom's couplings add up to: V +0.25 meV.", "In the model this order is stable against every small turn, so no spiral, canting or other order lies lower.", "In one direction its order has next to no stiffness, since its layers or chains are hardly coupled or since couplings cancel, and a lone layer or chain of such spins never quite orders. So the Monte Carlo's figure is only an estimate: the temperature at which the order spreads across the finite sample that was simulated, or across one of its layers. Whether and where the real crystal orders would depend on its anisotropy and on quantum fluctuations, which are left out.", "The magnons are from linear spin-wave theory without anisotropy. Their stiffness is the geometric mean of three principal values that run from 0.07 to 4.8 meV Å².", "The remaining notes are on the crystal's structure and ground state.", "The magnetic order is undecided, since the lowest states are too close to rank with confidence."]}, "run_times": {"this_property": ["r²SCAN+U single point, 15 runs (spin-polarised): from 22 s (52 atoms, 12 k-points) to 63 s (104 atoms, 9 k-points) on 16 vCPUs (AMD EPYC), summing to 11 min.", "UppASD, classical Heisenberg Monte Carlo temperature scan with the model's ground state and spin waves (4 spins and 24 couplings per cell, supercells of some thousands of spins): 48 s on 16 vCPUs (AMD EPYC).", "Together these used 3.1 vCPU-hours."]}}